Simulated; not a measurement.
{"formula": "C6O2F4", "space_group": "P2_1/c", "property": "Bader charges", "method": {"name": "r²SCAN+rVV10, with Bader's analysis of the density", "program": "our DFT code", "known_error": "In our tests on over 100 crystals, our DFT code's and VASP's mean charges of an element differed by 0.01 e in the median, and by about 0.3 e at most, in perchlorates, where our DFT code's match a calculation with all the electrons."}, "notes": ["Sites are numbered by element in the order of the structure's list, and are given only where an element's atoms differ by 0.05 e or more.", "A Bader charge is not an oxidation state: in a salt it's usually smaller, and in an alloy it also counts how the atoms share the space.", "Our own script averages the atoms' charges, and gives any maximum of the density on a bond between two like atoms of a non-metal or metalloid to those atoms."], "caution": "The crystal's structure or ground state is in some doubt; see the notes after the results.", "structure": {"cell": {"a": 6.542, "b": 5.161, "c": 8.63, "beta": 109.07}, "sites": [["C", "4e", 0.0569, 0.2234, 0.1048], ["C", "4e", 0.1696, 0.6681, 0.494], ["C", "4e", 0.2228, 0.0386, 0.0931], ["O", "4e", 0.1041, 0.0833, 0.6901], ["F", "4e", 0.3139, 0.6664, 0.9768], ["F", "4e", 0.4237, 0.0916, 0.1819]], "relaxed_in": "r²SCAN+rVV10", "starting_structure": "a measured one from the Crystallography Open Database"}, "values": {"mean_charges_e": {"C": 0.81, "O": -1.12, "F": -0.65}, "charges_of_unlike_sites_e": {"C1": 1.1, "C2": 0.66, "C3": 0.66}, "mean_basin_volumes_Å3": {"C": 7.3, "O": 16.4, "F": 15.0}}, "ground_state": {"method": "r²SCAN+rVV10", "program": "our DFT code", "energy_above_hull_meV_per_atom": 407, "magnetic_order": "none"}, "notes_on_the_results": {"notes": ["The remaining notes are on the crystal's structure and ground state.", "Its volume ends 6% smaller than in the measured structure from which it began. The calculation leaves out thermal and zero-point expansion.", "In our tests on crystals of molecules, so narrow a gap in r²SCAN+rVV10 was typically 25 to 40% narrower than HSE06's, which may itself be too narrow."]}, "run_times": {"this_property": ["Our DFT code, r²SCAN+rVV10 single point with Bader charges (24 atoms, 144 k-points): 13 s on 16 vCPUs (AMD EPYC)."]}}